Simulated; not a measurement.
{"formula": "NdCuSi", "space_group": "P6_3/mmc", "property": "plasma frequency and Fermi velocity", "method": {"name": "r²SCAN", "program": "Our DFT code and BoltzTraP2 26.3.1", "known_error": "In our tests on 28 metals, its plasma frequencies missed the measured ones by 13% in the median and were mostly too high, most of all in the magnets Fe and FeSn, at 1.7 and 2.6 times the measured."}, "notes": ["BoltzTraP2 interpolated the bands from 864 irreducible k-points. The sums over the Fermi surface are at 300 K, without spin–orbit coupling. The plasma frequency is Drude's, unscreened. All electrons are taken to have one mean free path λ, which isn't calculated. Correlations that make electrons heavier are left out.", "The remaining notes are on the crystal's structure and ground state.", "Nd is calculated as trivalent, with its 4f electrons held in the core, so their moment and levels are left out. Its PAW file is pslibrary's, regenerated with an added f projector that was set by agreement with VASP."], "caution": "The crystal's structure or ground state is in some doubt; see the notes after the results.", "values": {"plasma_frequency_eV": 2.89, "rms_fermi_velocity_1e5_m_per_s": 3.84, "resistivity_times_mean_free_path_1e-16_ohm_m2": 27.7, "lowest_plasma_frequency_eV": 1.56, "highest_plasma_frequency_eV": 3.36, "resistivity_times_mean_free_path_along_best_axis_1e-16_ohm_m2": 21.3, "resistivity_times_mean_free_path_along_worst_axis_1e-16_ohm_m2": 68.1}, "structure": {"cell": {"a": 4.162, "c": 8.121}, "sites": [["Nd", "2a", 0, 0, 0], ["Cu", "2c", "1/3", "2/3", 0.25], ["Si", "2d", "1/3", "2/3", 0.75]], "relaxed_in": "r²SCAN", "starting_structure": "a measured one from the Crystallography Open Database"}, "ground_state": {"method": "r²SCAN", "program": "our DFT code", "energy_above_hull_meV_per_atom": 0, "magnetic_order_without_4f_moments": "none"}, "notes_on_the_results": {"notes": ["The plasma frequency is 3.36 eV in the ab plane and 1.56 along c, with a root mean square of 2.89. On their own k-mesh, these sums have 0.44 states per eV and atom at the Fermi level.", "The resistivity times λ is 21.3 × 10⁻¹⁶ Ω m² in the ab plane and 68.1 along c, with a harmonic mean of 27.7.", "The remaining notes are on the crystal's structure and ground state.", "Learned potentials relaxed some other structures of this formula and put them higher, and DFT didn't calculate them, so one may still be lower."]}, "run_times": {"this_property": ["Our DFT code, r²SCAN single point with band energies, 2 runs (6 atoms, 500 k-points): 13 s (bands at 64 k-points) and 16 s (bands at 150 k-points) on 4 vCPUs (AMD EPYC).", "Our DFT code, r²SCAN single point with band energies, 5 runs (6 atoms, 500 k-points): from 6 s (bands at 364 k-points) to 12 s (bands at 320 k-points) on 16 vCPUs, summing to 50 s.", "BoltzTraP2, band interpolation and Boltzmann transport, 4 runs (6 atoms, 7 bands): from 4 s (64 irreducible k-points) to 8 s (864 irreducible k-points) on 4 vCPUs (AMD EPYC), summing to 23 s.", "Together these used 17 vCPU-minutes."]}}